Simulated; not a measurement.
{"title": "Infrared bands before and after a step. First ligand exchange, on hydroxylated monoclinic HfO₂(001), with 7.6 bridging OH per nm²: SiMe₃(NMe₂) binds at O–H and loses NMe₂ as HNMe₂", "sort": "first ligand exchange", "process": "Steps of this sort occur in an inhibitor's adsorption for area-selective deposition. These molecules and this surface are one of many combinations that were calculated for comparison, and need not be a working process.", "equation": "O–H* + SiMe₃(NMe₂) → O–SiMe₃* + HNMe₂", "notation": "A star marks what is bound to the surface. Me is methyl and NMe₂ is dimethylamido.", "surface": "hydroxylated monoclinic HfO₂(001), with 7.6 bridging OH per nm²", "molecules": ["SiMe₃(NMe₂), (dimethylamino)trimethylsilane (DMATMS)", "HNMe₂, dimethylamine"], "series": [{"series": "on several surfaces: SiMe₃(NMe₂) binds at X–H and loses NMe₂ as HNMe₂", "what_changes": "the surface", "here": "hydroxylated monoclinic HfO₂(001), with 7.6 bridging OH per nm²"}, {"series": "on hydroxylated monoclinic HfO₂(001), with 7.6 bridging OH per nm²: a precursor of Si binds at O–H and loses NMe₂ as HNMe₂", "what_changes": "the rest of the precursor", "here": "SiMe₃(NMe₂)"}], "method": {"structures": "The slab was cut from the bulk crystal, with 4 trilayers, of which the lowest is held. Water was split on it, at places that were sought with the learned potential PET-MAD and ranked in r²SCAN+rVV10. Its back has the same ending, which is held too. The cell has r²SCAN+rVV10's own lattice constants. A learned potential (or in a few steps a rule) proposed the step's product, and r²SCAN+rVV10 in our DFT code relaxed it and the surface before the step. Lower forms may exist. The periodic cell is 10.18 by 10.37 Å at 90°, with about 10 Å of vacuum along z. For this record each method relaxed all but the 36 held atoms again, in that same cell, by our quasi-Newton optimiser on VASP's forces, to 0.015 eV/Å unless a doubt says otherwise.", "dft": "Plane-wave PAW DFT in VASP 6.6.1, with a cutoff of 520 eV, the Γ point alone, Gaussian smearing of 0.01 eV, a dipole correction, and no spin unless a note says so. A value is r²SCAN+rVV10's unless it names another method.", "vibrations": "Each method's force constants are from central differences of its forces, at ±0.03 Å, or ±0.015 Å for an H on C, N, O, F or another H. Only the atoms whose positions are listed move: the added and the reacting groups, some other groups whose bond to H the step stretches, shortens or turns, and some of the atoms that hold them. The others are held in place, and atoms that a translation of the slab relates share their constants.", "bands": "A band gathers nearby modes with one assignment, and gives their summed intensity and their mean wavenumber, weighted by the intensities of r²SCAN+rVV10's modes. Another method's modes, and those with every moving H replaced by D, are matched by overlap, and left out where that is poor. Modes under 300 cm⁻¹ aren't given, nor the slab's own, nor most that are dark because like groups move out of phase. A band's coupling is the kinetic energy that the held neighbours would have as free masses, as a share of its own. It's stated from 4%, where the band is less sure, and the band is left out from 8%, or from 30% for a ligand's own motion. Some that are given still lie among the slab's own phonons, and would mix with them.", "assignments": "Our code makes the assignments, by each bond's share of the potential energy and the bends' kinetic energies. Shares are rough for bends, and for bonds in a ring or a bridge, so a name with a share under half is unsure too. “On” lists a group's bonded neighbours, and a dash says nothing of a bond's order. Symmetric and antisymmetric compare a bridge's bonds to like atoms, and otherwise the like bonds of the atom that is named first. A skeletal bend changes the directions of the named atom's bonds to heavy atoms. Its share is scaled down above 1100 cm⁻¹, where such motion is mostly recoil. A group is called hydrogen-bonded if its H points towards a C, N, O or F within 2.2 Å, and weakly so within 2.6 Å. Those limits are 2.3 and 2.9 Å for a heavier chalcogen or halogen, and 1.8 and 2.05 Å for a hydride. A force constant is the Cartesian one between the bond's two atoms, along the bond, and not a valence one.", "intensities": "An intensity is the usual double-harmonic one, per mole of cells, for only the named directions of the field. The normal one is from the slope of the whole cell's dipole, so it includes the slab's screening, and is that for a field in the vacuum. That slope is found from the forces in fields of ±0.1 V/Å in PBEsol, and otherwise from the displacements. The in-plane one sums both directions, from PBEsol's Born charges by perturbation theory, with no dipole correction. These are rough on so few k-points, and what their sum misses zero by is taken off the slab's own heavy atoms.", "anharmonicity": "“With anharmonicity” is an estimate for stretches of H, which takes each bond as a Morse oscillator whose exponent is from DFT's forces at ±0.06 Å, with one exponent for all of a carbon's H. It's rough for hydrogen-bonded groups."}, "known_errors": ["Against 27 measured bands of groups on oxides and nitrides, mostly as powders or films, r²SCAN+rVV10's wavenumbers (with anharmonicity for stretches of H, and otherwise harmonic) are a median 1.5% off, or 27 cm⁻¹, with 11 too high. 25 are within 6%, and the worst is 9% off. Of 24 differences of 20 cm⁻¹ or more between like bands, 19 have the right sign, and their median error is 60%. 2 more measured bands couldn't be matched with a calculated one. 1 hadn't finished, and couldn't turn the verdict. That missed our marks, which were a median of 2.5%, nine in ten within 6%, four signs in five, and differences to 50%.", "Intensities weren't checked on surfaces. In 21 measured bands of 8 small gases, r²SCAN+rVV10's are a median 18% off, and lie between 0.7 and 1.6 times the measured ones, which are themselves unsure by 10 to 20%.", "On 10 structures, letting one more shell of atoms move moved the bands above 1200 cm⁻¹ by a median of under 0.1% (at most 0.9%), and moved or split the lower ones by a median 0.7% (at most 7.4%). The former's intensities of over 10 km/mol changed by a median of under 1% (at most 87%).", "On 10 structures, a cutoff of 800 eV with finer grids (or on a metal a finer k-mesh and semicore shells) moved the bands above 1200 cm⁻¹ by a median 0.4% (at most 0.9%), and moved or split the lower ones by a median 0.2% (at most 2.1%). The former's intensities of over 10 km/mol changed by a median 3% (at most 25%).", "Wavenumbers are unscaled, and are for this one structure at rest, with its periodic images moving in phase. Overtones, Fermi resonances, line widths, temperature, other conformers and sites, and coupling to groups that are held are all left out."], "before_the_step": {"moving_atoms": "H₃O₃", "modes_given": "8 of 18", "bands": [{"assignment": "O–H stretch of OH on two Hf", "at": "O113", "modes": 1, "harmonic_per_cm": {"r²SCAN+rVV10": 3819, "rev-vdW-DF2": 3699, "PBEsol": 3712}, "with_anharmonicity_per_cm": 3633, "harmonic_with_D_per_cm": 2779, "bond_Å": {"r²SCAN+rVV10": 0.961, "rev-vdW-DF2": 0.971, "PBEsol": 0.971}, "force_constant_eV_per_Å2": 49.6}, {"assignment": "O–H stretch of hydrogen-bonded OH on two Hf", "at": "O101 O103", "modes": 2, "harmonic_per_cm": {"r²SCAN+rVV10": 3442, "rev-vdW-DF2": 3248, "PBEsol": 3152}, "with_anharmonicity_per_cm": 3211, "harmonic_with_D_per_cm": 2506, "bond_Å": {"r²SCAN+rVV10": 0.981, "rev-vdW-DF2": 0.995, "PBEsol": 1.002}, "force_constant_eV_per_Å2": 40.7, "hydrogen_bond": "1.96 Å from H to O"}, {"assignment": "bend of OH on two Hf", "at": "O101 O103", "modes": 2, "harmonic_per_cm": {"r²SCAN+rVV10": 1108, "rev-vdW-DF2": 1106, "PBEsol": 1128}, "harmonic_with_D_per_cm": 803, "normal_intensity_km_per_mol": {"r²SCAN+rVV10": 1.4, "rev-vdW-DF2": 1.2, "PBEsol": 1.1}}, {"assignment": "bend of OH on two Hf", "at": "O113", "modes": 1, "harmonic_per_cm": {"r²SCAN+rVV10": 716, "rev-vdW-DF2": 689, "PBEsol": 653}, "harmonic_with_D_per_cm": 550}, {"assignment": "bend of OH on two Hf", "at": "O101 O103", "coupling_percent": 5, "modes": 2, "harmonic_per_cm": {"r²SCAN+rVV10": 627, "rev-vdW-DF2": 638, "PBEsol": 694}, "range_per_cm": [625, 636]}], "strongest_left_out_for_their_coupling": ["antisymmetric Hf–O stretch of OH on two Hf", "Hf–O stretch of OH on two Hf", "bend of OH on two Hf"], "agreement": "rev-vdW-DF2's wavenumbers lie a mean 2.2% below r²SCAN+rVV10's, and it agrees on the order of 1 of 1 pair of bands 20 to 200 cm⁻¹ apart. PBEsol's wavenumbers lie a mean 1.5% below r²SCAN+rVV10's, and it agrees on the order of 0 of 1 pair of bands 20 to 200 cm⁻¹ apart.", "positions_Å": "O101 5.56 4.40 15.07; O103 5.56 9.58 15.07; H109 6.18 5.01 15.52; H110 6.19 10.19 15.52; O113 8.00 9.03 15.73; H118 8.53 8.38 16.20"}, "after_the_step": {"moving_atoms": "Hf₂SiC₃H₁₁O₃", "modes_given": "35 of 60", "bands": [{"assignment": "O–H stretch of hydrogen-bonded OH on two Hf", "at": "O103", "modes": 1, "harmonic_per_cm": {"r²SCAN+rVV10": 3340, "rev-vdW-DF2": 3144, "PBEsol": 3060}, "with_anharmonicity_per_cm": 3086, "harmonic_with_D_per_cm": 2433, "normal_intensity_km_per_mol": {"r²SCAN+rVV10": 1.7, "rev-vdW-DF2": 1.2, "PBEsol": 1.3}, "bond_Å": {"r²SCAN+rVV10": 0.985, "rev-vdW-DF2": 1.0, "PBEsol": 1.007}, "force_constant_eV_per_Å2": 38.6, "hydrogen_bond": "1.88 Å from H to O"}, {"assignment": "O–H stretch of hydrogen-bonded OH on two Hf", "at": "O101", "modes": 1, "harmonic_per_cm": {"r²SCAN+rVV10": 3264, "rev-vdW-DF2": 3066, "PBEsol": 2922}, "with_anharmonicity_per_cm": 2993, "harmonic_with_D_per_cm": 2378, "bond_Å": {"r²SCAN+rVV10": 0.989, "rev-vdW-DF2": 1.004, "PBEsol": 1.014}, "force_constant_eV_per_Å2": 36.9, "hydrogen_bond": "1.80 Å from H to O"}, {"assignment": "antisymmetric C–H stretch of CH₃ on Si", "at": "C122 C126 C130", "modes": 6, "harmonic_per_cm": {"r²SCAN+rVV10": 3091, "rev-vdW-DF2": 3008, "PBEsol": 3031}, "range_per_cm": [3080, 3098], "by_field_per_cm": {"normal": 3088, "in_plane": 3093}, "with_anharmonicity_per_cm": 2963, "harmonic_with_D_per_cm": 2286, "normal_intensity_km_per_mol": {"r²SCAN+rVV10": 22, "rev-vdW-DF2": 21, "PBEsol": 11}, "in_plane_intensity_km_per_mol": {"PBEsol": 20}, "bond_Å": {"r²SCAN+rVV10": 1.095, "rev-vdW-DF2": 1.103, "PBEsol": 1.104}, "force_constant_eV_per_Å2": 29.9}, {"assignment": "symmetric C–H stretch of CH₃ on Si", "at": "C122 C126 C130", "modes": 3, "harmonic_per_cm": {"r²SCAN+rVV10": 3007, "rev-vdW-DF2": 2930, "PBEsol": 2942}, "range_per_cm": [3004, 3010], "with_anharmonicity_per_cm": 2879, "harmonic_with_D_per_cm": 2160, "normal_intensity_km_per_mol": {"r²SCAN+rVV10": 1.3, "rev-vdW-DF2": 1.6, "PBEsol": 1.2}, "in_plane_intensity_km_per_mol": {"PBEsol": 10}, "bond_Å": {"r²SCAN+rVV10": 1.095, "rev-vdW-DF2": 1.103, "PBEsol": 1.104}, "force_constant_eV_per_Å2": 29.9}, {"assignment": "antisymmetric deformation of CH₃ on Si", "at": "C122 C126 C130", "modes": 6, "harmonic_per_cm": {"r²SCAN+rVV10": 1455, "rev-vdW-DF2": 1415, "PBEsol": 1391}, "range_per_cm": [1432, 1465], "by_field_per_cm": {"normal": 1459, "in_plane": 1450}, "harmonic_with_D_per_cm": 1049, "normal_intensity_km_per_mol": {"r²SCAN+rVV10": 7.7, "rev-vdW-DF2": 7.0, "PBEsol": 8.7}, "in_plane_intensity_km_per_mol": {"PBEsol": 6.7}}, {"assignment": "umbrella of CH₃ on Si", "at": "C122 C126 C130", "modes": 3, "harmonic_per_cm": {"r²SCAN+rVV10": 1254, "rev-vdW-DF2": 1227, "PBEsol": 1199}, "range_per_cm": [1250, 1263], "by_field_per_cm": {"normal": 1262, "in_plane": 1253}, "harmonic_with_D_per_cm": 1001, "normal_intensity_km_per_mol": {"r²SCAN+rVV10": 20, "rev-vdW-DF2": 17, "PBEsol": 21}, "in_plane_intensity_km_per_mol": {"PBEsol": 97}}, {"assignment": "bend of OH on two Hf", "at": "O101", "modes": 1, "harmonic_per_cm": {"r²SCAN+rVV10": 1172, "rev-vdW-DF2": 1167, "PBEsol": 1194}, "harmonic_with_D_per_cm": 846, "normal_intensity_km_per_mol": {"r²SCAN+rVV10": 0.2, "rev-vdW-DF2": 0.2, "PBEsol": 0.2}}, {"assignment": "bend of OH on two Hf", "at": "O103", "modes": 1, "harmonic_per_cm": {"r²SCAN+rVV10": 1124, "rev-vdW-DF2": 1121, "PBEsol": 1135}, "harmonic_with_D_per_cm": 811, "normal_intensity_km_per_mol": {"r²SCAN+rVV10": 0.0, "rev-vdW-DF2": 0.0, "PBEsol": 0.0}}, {"assignment": "Si–O stretch of O on two Hf and Si", "at": "O113", "share_percent": 61, "mixed_with": "skeletal bend at Si on three C and O (18%)", "modes": 1, "harmonic_per_cm": {"r²SCAN+rVV10": 892, "rev-vdW-DF2": 859, "PBEsol": 857}, "harmonic_with_D_per_cm": 879, "bond_Å": {"r²SCAN+rVV10": 1.665, "rev-vdW-DF2": 1.683, "PBEsol": 1.682}, "force_constant_eV_per_Å2": 20.0}, {"assignment": "rock of CH₃ on Si", "at": "C122 C126 C130", "share_percent": 70, "modes": 3, "harmonic_per_cm": {"r²SCAN+rVV10": 852, "rev-vdW-DF2": 834, "PBEsol": 825}, "range_per_cm": [827, 857], "harmonic_with_D_per_cm": 730, "normal_intensity_km_per_mol": {"r²SCAN+rVV10": 9.8, "rev-vdW-DF2": 25, "PBEsol": 14}, "in_plane_intensity_km_per_mol": {"PBEsol": 330}}, {"assignment": "rock of CH₃ on Si", "at": "C122 C126 C130", "share_percent": 59, "mixed_with": "antisymmetric Si–C stretch of CH₃ on Si (23%)", "modes": 2, "harmonic_per_cm": {"r²SCAN+rVV10": 763, "rev-vdW-DF2": 751, "PBEsol": 733}, "range_per_cm": [748, 765], "by_field_per_cm": {"normal": 753, "in_plane": 763}, "harmonic_with_D_per_cm": 621}, {"assignment": "bend of OH on two Hf", "at": "O101 O103", "modes": 2, "harmonic_per_cm": {"r²SCAN+rVV10": 705, "rev-vdW-DF2": 721, "PBEsol": 779}, "range_per_cm": [700, 717], "harmonic_with_D_per_cm": 534}, {"assignment": "antisymmetric Si–C stretch of CH₃ on Si", "at": "C122 C126 C130", "share_percent": 53, "mixed_with": "rock of CH₃ on Si (43%)", "modes": 2, "harmonic_per_cm": {"r²SCAN+rVV10": 679, "rev-vdW-DF2": 664, "PBEsol": 659}, "range_per_cm": [678, 686], "harmonic_with_D_per_cm": 558, "normal_intensity_km_per_mol": {"r²SCAN+rVV10": 0.4, "rev-vdW-DF2": 0.4, "PBEsol": 0.1}, "bond_Å": {"r²SCAN+rVV10": 1.869, "rev-vdW-DF2": 1.879, "PBEsol": 1.872}, "force_constant_eV_per_Å2": 14.7}, {"assignment": "rock of CH₃ on Si", "at": "C122 C126 C130", "modes": 1, "harmonic_per_cm": {"r²SCAN+rVV10": 670, "rev-vdW-DF2": 658, "PBEsol": 642}, "harmonic_with_D_per_cm": 504, "normal_intensity_km_per_mol": {"r²SCAN+rVV10": 0.2, "rev-vdW-DF2": 0.1, "PBEsol": 0.0}, "in_plane_intensity_km_per_mol": {"PBEsol": 1.1}}, {"assignment": "symmetric Si–C stretch of CH₃ on Si", "at": "C122 C126 C130", "modes": 1, "harmonic_per_cm": {"r²SCAN+rVV10": 622, "rev-vdW-DF2": 603, "PBEsol": 610}, "harmonic_with_D_per_cm": 549, "normal_intensity_km_per_mol": {"r²SCAN+rVV10": 0.0, "rev-vdW-DF2": 0.0, "PBEsol": 0.2}, "in_plane_intensity_km_per_mol": {"PBEsol": 1.0}, "bond_Å": {"r²SCAN+rVV10": 1.868, "rev-vdW-DF2": 1.879, "PBEsol": 1.872}, "force_constant_eV_per_Å2": 14.7}, {"assignment": "skeletal bend at Si on three C and O", "at": "Si121", "share_percent": 48, "mixed_with": "rock of CH₃ on Si (15%)", "coupling_percent": 7, "modes": 1, "harmonic_per_cm": {"r²SCAN+rVV10": 312, "rev-vdW-DF2": 301, "PBEsol": 299}, "harmonic_with_D_per_cm": 282, "normal_intensity_km_per_mol": {"r²SCAN+rVV10": 0.4, "rev-vdW-DF2": 0.5, "PBEsol": 1.1}, "in_plane_intensity_km_per_mol": {"PBEsol": 0.2}}], "strongest_left_out_for_their_coupling": ["antisymmetric Hf–O stretch of OH on two Hf", "Hf–O stretch of OH on two Hf", "symmetric Hf–O stretch of OH on two Hf"], "agreement": "rev-vdW-DF2's wavenumbers lie a mean 2.4% below r²SCAN+rVV10's, and it agrees on the order of 22 of 22 pairs of bands 20 to 200 cm⁻¹ apart. PBEsol's wavenumbers lie a mean 2.7% below r²SCAN+rVV10's, and it agrees on the order of 20 of 22 pairs of bands 20 to 200 cm⁻¹ apart."}, "difference_spectrum": {"about": "r²SCAN+rVV10's harmonic spectrum of the moving groups alone, after the step less before, for a field along the normal, with Gaussian lines 20 cm⁻¹ wide at half height. These are its largest peaks above 960 cm⁻¹ that come from the bands given, each as the km/mol of one line of the same height. A band that only shifts makes a loss beside a gain, though one of the two can be too low or too weak to be listed. Gases aren't included. Nor are any groups that were held, whose intensities can change by as much or more, as an adsorbate screens or turns them.", "peaks": [{"per_cm": 3819, "mostly": "O–H stretch of OH on two Hf"}, {"per_cm": 3442, "mostly": "O–H stretch of hydrogen-bonded OH on two Hf"}, {"per_cm": 3340, "gain": 1.7, "mostly": "O–H stretch of hydrogen-bonded OH on two Hf"}, {"per_cm": 3264, "mostly": "O–H stretch of hydrogen-bonded OH on two Hf"}, {"per_cm": 3087, "gain": 17, "mostly": "antisymmetric C–H stretch of CH₃ on Si"}, {"per_cm": 3009, "gain": 1.2, "mostly": "symmetric C–H stretch of CH₃ on Si"}, {"per_cm": 1465, "gain": 6.1, "mostly": "antisymmetric deformation of CH₃ on Si"}, {"per_cm": 1262, "gain": 19, "mostly": "umbrella of CH₃ on Si"}, {"per_cm": 1108, "loss": 1.4, "mostly": "bend of OH on two Hf"}], "held_groups": "By PBEsol's forces in fields of ±0.1 V/Å, and with each bond as a local mode, the held bonds' stretches' summed normal intensity goes from 33 to 20 km/mol for 5 O–H."}, "run_times": ["r²SCAN+rVV10 relaxation in VASP, after a rough warm-up in PBEsol, 2 runs (120 to 132 atoms): 1,487 to 6,307 s each on 32 vCPUs (AMD EPYC, Intel Xeon).", "r²SCAN+rVV10 force constants and dipole derivatives by finite differences in VASP, after a rough warm-up in PBEsol, 7 runs (120 to 132 atoms): 3,927 to 9,881 s each on 32 vCPUs (AMD EPYC, Intel Xeon).", "rev-vdW-DF2 relaxation in VASP, after a rough warm-up in PBEsol, 3 runs (120 to 132 atoms): 800 to 8,566 s each on 16 vCPUs (AMD EPYC).", "rev-vdW-DF2 force constants and dipole derivatives by finite differences in VASP, after a rough warm-up in PBEsol, 5 runs (120 to 132 atoms): 2,864 to 10,705 s each on 16 vCPUs (AMD EPYC).", "PBEsol relaxation in VASP, after a rough warm-up in PBEsol, 3 runs (120 to 132 atoms): 1,374 to 6,348 s each on 16 vCPUs (AMD EPYC).", "PBEsol force constants and dipole derivatives by finite differences in VASP, after a rough warm-up in PBEsol, 5 runs (120 to 132 atoms): 1,827 to 7,023 s each on 16 vCPUs (AMD EPYC).", "PBEsol Born charges by perturbation theory in VASP, after a rough warm-up in PBEsol, 2 runs (120 to 132 atoms): 3,105 to 7,028 s each on 16 vCPUs (AMD EPYC, Intel Xeon).", "PBEsol forces in two fields along the normal in VASP, after a rough warm-up in PBEsol, 2 runs (120 to 132 atoms): 574 to 721 s each on 16 vCPUs (AMD EPYC)."]}